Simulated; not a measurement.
{"conductor": "Cu (fcc)", "boundary": "Σ13 (111) twist boundary", "disorientation_deg": 27.8, "series": ["The resistance of grain boundaries in Cu (fcc): twist on (111)", "The resistance of the Σ13 (111) twist boundary in cubic conductors"], "method": "Landauer transmission at zero bias between two semi-infinite perfect crystals, from plane-wave PAW DFT in our DFT code, in r²SCAN, PBEsol and LAK (the meta-GGA of Lebeda, Aschebrock and Kümmel), all on one structure. The junction's potential comes from a slab of 299 atoms, with about 15 Å or more of each crystal, k-points that span 38 Å or more, a Gaussian smearing of 0.1 eV and no search for lower electronic states. Each crystal's potential comes from a bulk run of its own. The plane waves fade out smoothly around 450 eV in r²SCAN, 360 eV in PBEsol and 570 eV in LAK. The conductance per area, G, is averaged over the electrons' energies at 300 K, with the atoms at rest, and is summed over 569 inequivalent k-points in r²SCAN, which the program refined. With G₁ and G₂ the perfect crystals' ballistic conductances, the specific resistance is 1/G − (1/G₁ + 1/G₂)/2, a formula that takes the arriving electrons' directions to be randomised. 1 fΩ m² is 10⁻¹⁵ Ω m². In r²SCAN, PBEsol and LAK we left out the program's second self-consistent run, at 300 K and on refined k-points.", "structure_found_by": "The clean boundary is flat, ordered and at 0 K. 2,229 trials on interatomic potentials, ranked by the learned potential PET-MAD, proposed its forms. r²SCAN relaxed the best in a periodic bicrystal, whose boundaries are about 14 Å apart, and this is the lowest that ended soundly, or the simplest that ties with it. It was then set between two perfect crystals at r²SCAN's lattice, which were held at the offset of that bicrystal's grains, and r²SCAN relaxed the 19 Å between them again, in a slab with about 7 Å or more of each.", "tests": "On 15 ordered grain boundaries in 11 conductors, 25 Å of each crystal in the slab changed the resistance by at most 0.5%. Relaxing a region about 10 Å thicker around each of those boundaries changed its resistance by at most 2%. As a second code, SIESTA with TBtrans repeated 200 of our smaller ordered boundaries in PBEsol, on the same structures and by the same formula. Of those, 95 had a guest, and 183 were drawn at random. It gave no result on 2 more. Our DFT code's whole resistance differed from SIESTA's by a median 1.3%, and by at most 20%.", "lab_check": "This method missed its lab check. As a share of what measured polycrystals show for each boundary crossed, which is itself uncertain by up to twofold, the median resistance of clean coincidence boundaries was about 90% in Al, 20% in Cu and 20% in Ni. Against less certain measurements it was about 50% in Au and 80% in Mo. Aluminium's coherent twin resisted 9 times as much as in its one measurement, in each of two programs. Earlier studies by this method missed too, as real boundaries in bulk metals resisted more than the calculated ones.", "results": {"r²SCAN": {"specific_resistance_fOhm_m2": 0.115, "conductance_per_fOhm_m2": 0.989, "perfect_crystal's_ballistic_conductance_per_fOhm_m2": 1.12, "percent_of_channels_reflected": 11.4, "percent_that_must_reflect_for_want_of_a_channel_at_the_same_wavevector_of_this_cell": 1.0, "program's_estimate_of_the_k_sum's_error_in_the_conductance_percent": 0.5}, "PBEsol": {"specific_resistance_fOhm_m2": 0.117, "conductance_per_fOhm_m2": 0.986, "perfect_crystal's_ballistic_conductance_per_fOhm_m2": 1.11, "percent_of_channels_reflected": 11.6, "percent_that_must_reflect_for_want_of_a_channel_at_the_same_wavevector_of_this_cell": 1.0, "program's_estimate_of_the_k_sum's_error_in_the_conductance_percent": 0.5}, "LAK": {"specific_resistance_fOhm_m2": 0.117, "conductance_per_fOhm_m2": 0.9864, "perfect_crystal's_ballistic_conductance_per_fOhm_m2": 1.11, "percent_of_channels_reflected": 11.5, "percent_that_must_reflect_for_want_of_a_channel_at_the_same_wavevector_of_this_cell": 1.0, "program's_estimate_of_the_k_sum's_error_in_the_conductance_percent": 0.4}}, "range_across_methods_as_percent_of_their_mean": 1.9, "resistivity_that_one_such_boundary_across_a_line_every_10_nm_would_add_uOhm_cm": {"r²SCAN": 1.15, "PBEsol": 1.17, "LAK": 1.17}, "the_boundary": {"about": "In r²SCAN, for the clean boundary in the periodic bicrystal. A bond joins atoms within 3.05 Å. An atom is disturbed if its neighbours lie, as a root mean square, over a tenth of the shortest bond from their places in either grain.", "lattice_constants_A": [3.576, 3.576, 3.576], "energy_J_m2": 0.412, "excess_volume_A3_per_A2": 0.12, "repeat's_area_A2": 72.0, "the_boundary's_plane_is": "no mirror or glide plane", "disturbed_atoms_per_nm2": 36.1, "net_bonds_missing_per_nm2": 6.9, "shortest_distances_A": {"bicrystal": {"Cu–Cu": 2.34}, "bulk": {"Cu–Cu": 2.53}}}, "its_electrons": {"method": "r²SCAN", "percent_reflected_at_0.15_eV_below_the_Fermi_level_at_it_and_0.15_eV_above": [13, 11, 10], "least_and_most_Bader_charge_e": {"between_the_crystals": {"Cu": [-0.01, 0.01]}, "in_the_lower_crystal": {"Cu": 0.0}}}, "structure": {"repeat_in_the_plane_A": [[9.1162, 0.0, 0.0], [4.5581, 7.8948, 0.0]], "lower_crystal": {"fills_the_heights_below_A": 3.152, "vectors_A": [[0.7012, -2.4292, 0.0], [2.4544, -0.6073, 0.0], [1.0519, -1.0122, 2.0644]], "atoms_A": [["Cu", 8.766, 1.215, 6.249]]}, "atoms_between_A": [["Cu", 7.714, 2.227, 4.184], ["Cu", 1.052, 1.619, 4.184], ["Cu", 3.506, 1.012, 4.184], ["Cu", 5.961, 0.405, 4.184], ["Cu", 12.973, 7.692, 4.184], ["Cu", 6.311, 7.085, 4.184], ["Cu", 8.766, 6.478, 4.184], ["Cu", 11.22, 5.871, 4.184], ["Cu", 4.558, 5.263, 4.184], ["Cu", 7.012, 4.656, 4.184], ["Cu", 9.467, 4.049, 4.184], ["Cu", 2.805, 3.441, 4.184], ["Cu", 5.259, 2.834, 4.184], ["Cu", 8.765, 1.215, 6.247], ["Cu", 3.155, 4.858, 6.248], ["Cu", 9.817, 5.466, 6.248], ["Cu", 8.064, 3.643, 6.248], ["Cu", 7.364, 6.074, 6.248], ["Cu", 11.572, 7.287, 6.248], ["Cu", 10.519, 3.037, 6.249], ["Cu", 4.558, 0.0, 6.249], ["Cu", 5.611, 4.252, 6.249], ["Cu", 2.103, 0.608, 6.249], ["Cu", 3.857, 2.429, 6.249], ["Cu", 4.909, 6.68, 6.25], ["Cu", 6.31, 1.821, 6.25], ["Cu", 8.414, 5.059, 8.311], ["Cu", 9.117, 2.631, 8.312], ["Cu", 10.169, 6.883, 8.312], ["Cu", 4.208, 3.847, 8.313], ["Cu", 7.363, 0.808, 8.313], ["Cu", 12.622, 6.272, 8.313], ["Cu", 6.66, 3.237, 8.313], ["Cu", 7.712, 7.489, 8.313], ["Cu", 10.868, 4.454, 8.313], ["Cu", 0.698, 0.204, 8.313], ["Cu", 5.963, 5.669, 8.313], ["Cu", 2.456, 2.023, 8.314], ["Cu", 4.907, 1.416, 8.316], ["Cu", 8.77, 6.475, 10.372], ["Cu", 7.716, 2.226, 10.373], ["Cu", 2.802, 3.443, 10.373], ["Cu", 9.463, 4.047, 10.375], ["Cu", 12.965, 7.675, 10.376], ["Cu", 6.297, 7.099, 10.377], ["Cu", 4.574, 5.264, 10.377], ["Cu", 7.01, 4.646, 10.378], ["Cu", 5.962, 0.411, 10.38], ["Cu", 5.251, 2.834, 10.38], ["Cu", 11.215, 5.871, 10.381], ["Cu", 1.061, 1.623, 10.381], ["Cu", 3.506, 0.999, 10.382], ["Cu", 7.333, 6.098, 12.378], ["Cu", 8.78, 1.164, 12.391], ["Cu", 3.206, 4.879, 12.403], ["Cu", 3.807, 2.397, 12.426], ["Cu", 6.321, 1.869, 12.437], ["Cu", 9.81, 5.432, 12.452], ["Cu", 9.155, 7.873, 12.452], ["Cu", 10.501, 3.069, 12.453], ["Cu", 8.074, 3.64, 12.458], ["Cu", 11.524, 7.3, 12.461], ["Cu", 5.612, 4.218, 12.472], ["Cu", 2.123, 0.623, 12.483], ["Cu", 4.899, 6.676, 12.487], ["Cu", 9.346, 4.041, 14.58], ["Cu", 6.861, 3.42, 14.583], ["Cu", 10.045, 6.508, 14.596], ["Cu", 2.003, 2.188, 14.603], ["Cu", 5.111, 5.273, 14.607], ["Cu", 5.819, 7.674, 14.61], ["Cu", 3.687, 0.413, 14.619], ["Cu", 12.532, 7.07, 14.62], ["Cu", 6.174, 0.951, 14.624], ["Cu", 4.472, 2.86, 14.643], ["Cu", 11.738, 4.624, 14.664], ["Cu", 8.62, 1.657, 14.677], ["Cu", 7.611, 5.833, 14.689], ["Cu", 11.439, 6.071, 16.686], ["Cu", 5.839, 2.413, 16.686], ["Cu", 3.38, 1.819, 16.687], ["Cu", 9.678, 7.884, 16.687], ["Cu", 6.521, 4.842, 16.688], ["Cu", 0.925, 1.203, 16.688], ["Cu", 8.278, 3.046, 16.689], ["Cu", 10.729, 3.621, 16.69], ["Cu", 9.004, 5.454, 16.69], ["Cu", 4.781, 6.671, 16.692], ["Cu", 7.583, 0.595, 16.694], ["Cu", 4.074, 4.247, 16.694], ["Cu", 7.23, 7.28, 16.695], ["Cu", 4.778, 1.408, 18.751], ["Cu", 7.934, 4.448, 18.753], ["Cu", 11.087, 7.482, 18.754], ["Cu", 2.324, 0.803, 18.754], ["Cu", 9.684, 2.621, 18.754], ["Cu", 5.479, 3.835, 18.754], ["Cu", 8.986, 0.193, 18.754], ["Cu", 8.636, 6.873, 18.754], ["Cu", 7.233, 2.017, 18.754], ["Cu", 10.391, 5.05, 18.755], ["Cu", 6.18, 6.265, 18.755], ["Cu", 3.024, 3.23, 18.755], ["Cu", 3.725, 5.661, 18.755], ["Cu", 5.129, 5.255, 20.818], ["Cu", 7.583, 5.862, 20.818], ["Cu", 10.037, 6.469, 20.818], ["Cu", 12.492, 7.076, 20.818], ["Cu", 5.83, 7.684, 20.818], ["Cu", 3.726, 0.396, 20.818], ["Cu", 6.18, 1.003, 20.818], ["Cu", 8.635, 1.611, 20.818], ["Cu", 1.973, 2.218, 20.818], ["Cu", 4.427, 2.825, 20.818], ["Cu", 6.882, 3.433, 20.818], ["Cu", 9.336, 4.04, 20.818], ["Cu", 2.674, 4.647, 20.818]], "upper_crystal": {"fills_the_heights_above_A": 21.85, "vectors_A": [[1.7531, -1.8219, 0.0], [2.4544, 0.6073, 0.0], [1.4025, -0.4049, 2.0644]], "atoms_A": [["Cu", 12.842, 5.659, 18.754]]}}, "run_times": ["r²SCAN relaxation between two leads, in our DFT code (195 atoms): 17 s on one H100.", "r²SCAN transmission in our DFT code (299 atoms): 405 s on one H100.", "PBEsol transmission in our DFT code (299 atoms): 318 s on one H100.", "LAK transmission in our DFT code (299 atoms): 714 s on one H100."]}